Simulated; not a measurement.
{"formula": "Nb4ZnC2", "space_group": "Cmcm", "property": "electric field gradients and quadrupole couplings", "method": {"name": "r²SCAN", "program": "dft", "known_error": "In our tests on 74 crystals, 83 quadrupole couplings of various elements lay typically 10% from the measured ones, and within 25% four times in five, though small ones can be far off."}, "notes": ["The gradients are for atoms at rest. Vzz is the tensor's principal value of largest size. A coupling is the size of eQVzz/h, for the isotope's tabulated quadrupole moment Q (Stone, IAEA, INDC(NDS)-0833, 2021). A site's number counts its element's sites in the structure's order."], "caution": "Some of these results are doubtful; see the notes after them.", "values": {"sites": {"Nb1": {"Vzz_1e21_V_per_m2": 9.16, "asymmetry": 0.4, "Vzz_axis": "at 86° to its shortest bond (to C)", "isotope": "93Nb", "quadrupole_coupling_size_MHz": 70.9, "highest_NQR_line_MHz": 11.7}, "Nb2": {"Vzz_1e21_V_per_m2": 7.99, "asymmetry": 0.84, "Vzz_axis": "along b", "isotope": "93Nb", "quadrupole_coupling_size_MHz": 61.8, "highest_NQR_line_MHz": 9.68}, "Nb3": {"Vzz_1e21_V_per_m2": -6.13, "asymmetry": 0.55, "Vzz_axis": "at 85° to its shortest bond (to C)", "isotope": "93Nb", "quadrupole_coupling_size_MHz": 47.4, "highest_NQR_line_MHz": 7.7}, "Zn": {"Vzz_1e21_V_per_m2": 0.19, "asymmetry": 0.43, "isotope": "67Zn", "quadrupole_coupling_size_MHz": 0.563, "highest_NQR_line_MHz": 0.163}, "C": {"Vzz_1e21_V_per_m2": -0.54, "asymmetry": 0.06}}}, "structure": {"cell": {"a": 3.281, "b": 10.6, "c": 11.179}, "sites": [["Nb", "4a", 0, 0, 0], ["Nb", "4c", 0, 0.4197, 0.25], ["Nb", "8f", 0, 0.2603, 0.6074], ["Zn", "4c", 0, 0.1091, 0.25], ["C", "8f", 0, 0.365, 0.0615]], "relaxed_in": "r²SCAN", "starting_structure": "a calculated one from the Alexandria database"}, "ground_state": {"method": "r²SCAN", "program": "dft", "energy_above_hull_meV_per_atom": 39, "magnetic_order": "none"}, "notes_on_the_results": {"notes": ["By Löwdin's projections, Nb1's d orbitals hold 4.11 electrons, and dxy + dx²−y² − (dxz + dyz)/2 − dz² is −0.17, with z along the axis of Vzz; Nb2's d orbitals hold 4.34 electrons, and dxy + dx²−y² − (dxz + dyz)/2 − dz² is −0.06, with z along the axis of Vzz; Nb3's d orbitals hold 4.26 electrons, and dxy + dx²−y² − (dxz + dyz)/2 − dz² is −0.09, with z along the axis of Vzz. These counts move charge from anions to cations, so they compare only between sites with like neighbours, and to about 0.03 electron. A positive imbalance makes Vzz more positive, but uneven p orbitals, which aren't counted, often outweigh it.", "At Zn and C, a coarser mesh of k-points may change the gradient by up to a quarter, or by 0.04 × 10²¹ V/m² where it is small.", "Where the asymmetry is near 1, Vzz's sign and axis say little."]}, "run_times": {"this_property": ["r²SCAN single point with electric field gradients, 2 runs (14 atoms): 12 s (450 k-points) and 20 s (960 k-points) on 16 vCPUs (AMD EPYC).", "r²SCAN single point (14 atoms, 450 k-points): 12 s on 16 vCPUs (AMD EPYC).", "Together these used 12 vCPU-minutes."]}}